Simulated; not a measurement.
{"formula": "Ga3AlN4", "space_group": "Cm", "property": "Pockels effect", "method": {"name": "r²SCAN perturbation theory for χ⁽²⁾, the Raman tensors, the Born charges and the vibrations at Γ, in a clamped cell at 0 K and at low optical frequency", "program": "The DFT code for χ⁽²⁾, the Raman tensors and the refractive indices for the vibrations, the Born charges and the clamped permittivity for the crystal's structure, with our own scripts for combining those by Veithen, Gonze and Ghosez's formula", "known_error": "In our tests on ten bulk crystals with gaps over 1.5 eV in r²SCAN, a main entry was typically 16% from the measured one and 0.6 to 1.3 times it, but three or four times off against films of AlN and GaN, and other entries were rougher."}, "notes": ["r is in Voigt's notation, with x along a, y along b and z normal to both. Symmetry gives the entries that aren't listed, and all change sign in the inverted crystal.", "Each largest value is over all polarisations of the light and directions of the field. The field's sense, which isn't given, is the one that makes r positive, and its parts' signs follow that.", "A field E changes the refractive index n by −n³rE/2.", "A direction in square brackets is a lattice vector's.", "The electrons' and the ions' parts are given for the six largest entries only.", "The remaining notes are on the crystal's structure and ground state.", "The gap in r²SCAN is typically 20 to 30% too narrow, by our tests."], "structure": {"cell": {"a": 11.647, "b": 3.164, "c": 5.477, "beta": 118.05}, "sites": [["Ga", "2a", 0, 0, 0], ["Ga", "2a", 0.2487, 0, 0.5817], ["Ga", "2a", 0.498, 0, 0.4964], ["Al", "2a", 0.7482, 0, 0.0808], ["N", "2a", 0.1908, 0, 0.1837], ["N", "2a", 0.4379, 0, 0.7712], ["N", "2a", 0.6879, 0, 0.6937], ["N", "2a", 0.9332, 0, 0.2651]], "relaxed_in": "r²SCAN", "starting_structure": "an ordered model of a disordered alloy, made by putting other elements into a structure from the Materials Project or the Crystallography Open Database and relaxing it with the learned potential PET-OMat"}, "values": {"largest_r_pm_per_V": 0.85, "largest_n3r_pm_per_V": 10.1, "largest_n3r_over_the_permittivity_along_the_field_pm_per_V": 1.0, "of_the_largest_r": {"light_polarised": "along [101]", "field": "at θ = 64° from z and φ = 0° from x", "electrons_part_pm_per_V": -0.26, "ions_part_pm_per_V": 1.11, "clamped_permittivity_along_the_field": 10.1, "vibrations_that_give_most": [{"frequency_cm-1": 556, "part_pm_per_V": 0.99, "kinetic_energy": "78% on N, 11% on Ga and 10% on Al"}]}, "r_pm_per_V": {"r11": 0.49, "r51": 0.47, "r21": -0.38, "r13": 0.34, "r33": -0.25, "r53": 0.2, "r62": -0.2, "r23": -0.1, "r42": 0.04, "r31": -0.01}, "electrons_parts_pm_per_V": {"r11": -0.02, "r51": -0.26, "r21": 0.15, "r13": -0.26, "r33": 0.15, "r53": 0.05}, "ions_parts_pm_per_V": {"r11": 0.51, "r51": 0.73, "r21": -0.53, "r13": 0.6, "r33": -0.41, "r53": 0.16}, "refractive_indices_for_light_polarised": {"along c": 2.242, "along b": 2.243, "at θ = 62° from z and φ = 0° from x": 2.277}}, "ground_state": {"method": "r²SCAN", "program": "dft", "energy_above_hull_meV_per_atom": 4, "magnetic_order": "none"}, "notes_on_the_results": {"notes": ["The electrons' response keeps r²SCAN's own gap, which is about 2.9 eV on its k-mesh, though a mesh can miss the band edges. The cell is clamped, as above its acoustic resonances, so the part that a piezoelectric strain adds is left out.", "The product n³r is largest for about the same light and field as r.", "The ratio of n³r to the clamped permittivity along the field is largest for about the same light and field as r.", "The structure was relaxed with older ones. The vibrations and the Born charges have the older ones too."]}, "run_times": {"this_property": ["r²SCAN DFPT Γ-point phonons, permittivity and Born charges with their ground state (8 atoms, 200 k-points, further k-points of its own for the field's response): 19 s on 16 vCPUs (AMD EPYC).", "r²SCAN DFPT Raman tensors and χ⁽²⁾ with their ground state (8 atoms, 245 k-points, further k-points of its own for the field's response): 60 s on 16 vCPUs (Intel Xeon).", "Together these used 21 vCPU-minutes."]}}